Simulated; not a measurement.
{"formula": "Zr2ON2", "space_group": "P1", "property": "point defect", "of": {"defect": "Tb on Zr's site", "site": ["Zr", "1a", 0.7876, 0.3154, 0.0439]}, "method": {"name": "r²SCAN supercell at one k-point, searched from several starting structures in PBEsol, corrected for its size, and set against HSE06's band edges, with the 4f electrons of Tb held in the core, as many as Tb³⁺ has", "program": "VASP 6.6.1, with our DFT code for the band edges and the permittivity, and pydefect 0.10.1 for the correction", "known_error": "This sort of defect wasn't checked systematically, but donors' levels deeper than 0.1 eV were 0.4 eV from measured ones on average, and anion vacancies' 0.6 eV; any level at which the 4f shell of Tb gains or loses an electron is missing, and so is any charge that needs one, and localised holes were up to 0.8 eV too deep; formation energies were 0.5 eV off for Schottky and Frenkel pairs, nearly all in halides, and a like calculation of neutral oxygen vacancies was 0.8 eV off."}, "notes": ["Charges from +1 to −1 were calculated, in a supercell of 80 atoms whose images lie 10.1 Å apart. There, at one mean-value k-point, away from Γ, VASP relaxed eleven defect structures with PBEsol, and then, with r²SCAN, the best at each charge that the defect held. A relaxation stops, often at its first step in the second functional, once it is predicted to gain under 4 meV more in the first or 8 meV in the second, and that gain is counted. One that runs out of steps may have up to 50 meV left. The size correction (after Kumagai and Oba) uses a static permittivity of 26 to 30 by axis. Of three sites it is on the one that is lowest at a charge of −1, by 0.13 and 0.30 eV in PBEsol. Its other charges were started only there, and on another site its levels may differ. Of the 16 sites that Zr has, only three were calculated.", "The competing phases have Tb only as trivalent, so a real phase with another valence could raise the defect's least cost.", "The 4f electrons of Tb are held in the core, so any band edge, level or trapping that they would bring is left out.", "N₂ and O₂ are taken as no richer than at 1000 K and 1 bar, and all else is at 0 K.", "The remaining notes are on the crystal's structure and ground state.", "The gap in r²SCAN is typically 20 to 30% too narrow, by our tests."], "caution": "Some of these results are doubtful; see the notes after them.", "structure": {"cell": {"a": 8.784, "b": 8.788, "c": 8.79, "alpha": 109.63, "beta": 109.41, "gamma": 109.35}, "sites": [["Zr", "1a", 0, 0, 0], ["Zr", "1a", 0.0012, 0.4944, 0.5106], ["Zr", "1a", 0.0302, 0.2719, 0.8198], ["Zr", "1a", 0.21, 0.2385, 0.5383], ["Zr", "1a", 0.2387, 0.0142, 0.7858], ["Zr", "1a", 0.2442, 0.5279, 0.2992], ["Zr", "1a", 0.2882, 0.8159, 0.0389], ["Zr", "1a", 0.4627, 0.7696, 0.749], ["Zr", "1a", 0.4892, 0.0564, 0.5672], ["Zr", "1a", 0.5119, 0.5708, 0.0764], ["Zr", "1a", 0.529, 0.2729, 0.3287], ["Zr", "1a", 0.7157, 0.7443, 0.5426], ["Zr", "1a", 0.7391, 0.5291, 0.7797], ["Zr", "1a", 0.7413, 0.0186, 0.2923], ["Zr", "1a", 0.7876, 0.3154, 0.0439], ["Zr", "1a", 0.9616, 0.7697, 0.2564], ["O", "1a", 0.0242, 0.7512, 0.0315], ["O", "1a", 0.2342, 0.5567, 0.0456], ["O", "1a", 0.2908, 0.3005, 0.824], ["O", "1a", 0.4725, 0.4809, 0.2714], ["O", "1a", 0.5227, 0.0641, 0.8366], ["O", "1a", 0.7342, 0.2477, 0.2363], ["O", "1a", 0.7813, 0.2852, 0.7797], ["O", "1a", 0.9894, 0.0372, 0.2551], ["N", "1a", 0.0071, 0.2542, 0.0601], ["N", "1a", 0.0186, 0.5684, 0.2999], ["N", "1a", 0.2052, 0.7559, 0.7557], ["N", "1a", 0.2159, 0.9833, 0.5178], ["N", "1a", 0.2618, 0.49, 0.5256], ["N", "1a", 0.2816, 0.0721, 0.0606], ["N", "1a", 0.4769, 0.3012, 0.5524], ["N", "1a", 0.4851, 0.7976, 0.5154], ["N", "1a", 0.5129, 0.0191, 0.324], ["N", "1a", 0.5205, 0.7866, 0.0185], ["N", "1a", 0.7003, 0.5104, 0.012], ["N", "1a", 0.72, 0.7672, 0.8053], ["N", "1a", 0.7611, 0.7989, 0.3323], ["N", "1a", 0.7878, 0.5335, 0.556], ["N", "1a", 0.974, 0.2637, 0.5613], ["N", "1a", 0.9777, 0.9957, 0.742]], "relaxed_in": "r²SCAN", "starting_structure": "a calculated one from the Materials Project"}, "values": {"host_band_gap_eV": 2.65, "stable_charges": [0, -1], "further_charges_may_be_stable": true, "transition_levels": [{"charges": "0/-1", "above_valence_band_eV": 0.14, "below_conduction_band_eV": 2.51}], "formation_energy_with_fermi_level_at_valence_band_top_eV": {"0": 2.74, "-1": 2.87}, "formation_energy_with_fermi_level_in_mid_gap_eV": 1.55, "growth_for_these_energies": {"favours_the_defect": "most", "chemical_potentials_from_elements_at_0_K_eV": {"Tb": -3.53, "Zr": -2.88}, "in_equilibrium_with": ["N₂ gas at 1000 K and 1 bar", "solid ZrN from our own calculations", "solid Tb₄Zr₃O₁₂ (structure by analogy)"]}, "unpaired_electrons_outside_4f_shells": {"0": 1, "-1": 0}}, "ground_state": {"method": "r²SCAN", "program": "our DFT code", "energy_above_hull_meV_per_atom": 0, "magnetic_order": "none"}, "notes_on_the_results": {"notes": ["Aligned by the mean electrostatic potential, HSE06's valence-band top lies 0.48 eV below r²SCAN's, and its conduction-band bottom 0.22 eV above r²SCAN's, whose gap is 1.96 eV with the supercell's settings. Unless it is said below, a deep level stays put while those edges move, so its depth changes by that edge's shift.", "At the level (0/−1) the hole is localised on a pair of N that were 2.93 Å apart, though it is at the point of spreading. Its energy is taken from the orbital that it empties, in the distorted cell with that orbital filled, since r²SCAN would spread it out, and moves with the valence-band top from r²SCAN to HSE06. In our tests holes that spread this far over their neighbours came out 0.2 to 0.3 eV too deep in a cell of the usual size. So this acceptor may really be shallow. It isn't known whether the defect can turn positive, since no starting structure put a second hole into the first one's distortion.", "At a charge of −1, it has 3 O at 2.22 to 2.32 Å and 3 N at 2.29 to 2.33 Å, where Zr had 3 O at 2.11 to 2.23 Å and 3 N at 2.14 to 2.18 Å. At a charge of 0 the defect has the localised hole. It is shared by two N, which close from 2.93 to 2.77 Å and hold 25% and 20% of its orbital.", "These further numbers aren't settled. The distortion that traps the hole costs 0.53 eV, so that its light would peak at 1.98 eV.", "With the Fermi level at the valence-band top, the formation energy is 5.68 eV at a charge of +1. By these runs that charge is never stable, and in a larger cell the defect may not keep it.", "Only the nearest neighbours are listed, so longer bonds may be left out. HSE06 often makes so wide a gap too narrow, by a few tenths of an eV or, in the widest, by over 2 eV, so levels may lie further from one edge or both than is given, and one just inside the true gap may be missed. The edges' error also passes into the formation energies of charged states, and of those with a shallow or localised carrier.", "Another form of this crystal is 2 meV per atom lower, so this one may be unstable to a distortion that this supercell can't hold."]}, "run_times": {"this_property": ["Our DFT code, r²SCAN single point (40 atoms, 3×3×3 k-mesh): 23 s on 16 vCPUs (Intel Xeon).", "Our DFT code, HSE06 single point with band energies (40 atoms, 3×3×3 k-mesh, bands at 2 k-points): 7.7 min on 32 vCPUs (Intel Xeon).", "Our DFT code, r²SCAN single point with band energies (40 atoms, 48 k-points, bands at 4 k-points): 19 s on 16 vCPUs (Intel Xeon).", "Our DFT code, r²SCAN DFPT Γ-point phonons, permittivity and Born charges with their ground state (40 atoms, 3×3×3 k-mesh, further k-points of its own for the field's response): 8.4 min on 16 vCPUs (Intel Xeon).", "pydefect, finite-size charge corrections, 16 runs: 2 to 3 s each on 4 vCPUs, summing to 33 s.", "Its runs, timed or not, include those on the perfect crystal, and any on an element, but not those behind its hull of competing phases."]}}